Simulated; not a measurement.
{"formula": "Cd7ZnTe8", "space_group": "F-43m", "property": "Raman spectrum", "method": {"name": "harmonic modes at Γ, from force constants by displacements in r²SCAN+rVV10, and Born charges and Raman tensors by perturbation theory in r²SCAN, with Placzek's formula for a powder's areas at 532 nm and 300 K, off resonance", "program": "The DFT code, with our own scripts for the modes, their symmetries and their areas", "known_error": "In our tests on 40 insulators, half of 110 measured Raman lines were met within 1.4%, and nine in ten within 7%; the line of largest area was the one that is measured strongest in 8 of 10 crystals (whose spectra we took from memory), and no efficiency was set against a measured one."}, "notes": ["Strongest means of largest area. Widths aren't calculated, and a narrow line may stand taller.", "Only a few kinds of bond are examined in naming a mode's motion, so it may also stretch others.", "The values leave out spin–orbit coupling.", "The remaining notes are on the crystal's structure and ground state.", "Without spin–orbit coupling, a narrow gap in r²SCAN+rVV10 of a compound of Sb, Te, Hg or Tl can be too wide as well as too narrow.", "With spin–orbit coupling a gap in r²SCAN+rVV10 is usually too narrow, so it needn't be nearer the real one than the gap without."], "caution": "Some of these results are doubtful; see the notes after them.", "values": {"lines_allowed_by_symmetry": 14, "strongest_line_cm-1": 107, "strongest_line_percent_of_area": 34, "strongest_line_efficiency_1e-9_per_cm_per_sr": 100, "total_efficiency_1e-9_per_cm_per_sr": 310, "lines": [{"frequency_cm-1": 27, "symmetry": "T2", "area_percent_of_strongest": null, "kinetic_energy_and_motion": "Cd 51%, Te 47%"}, {"frequency_cm-1": 28, "symmetry": "E", "area_percent_of_strongest": null, "kinetic_energy_and_motion": "Cd 54%, Te 46%"}, {"frequency_cm-1": 39, "symmetry": "T2", "area_percent_of_strongest": null, "kinetic_energy_and_motion": "Te 45%, Cd 37%, Zn 18%"}, {"frequency_cm-1": 107, "symmetry": "A1", "area_percent_of_strongest": 100, "kinetic_energy_and_motion": "Cd 65%, Te 35%"}, {"frequency_cm-1": 112, "symmetry": "T2", "area_percent_of_strongest": 13, "kinetic_energy_and_motion": "Cd 50%, Te 45%"}, {"frequency_cm-1": 131, "symmetry": "A1", "area_percent_of_strongest": 33, "kinetic_energy_and_motion": "Te 99%"}, {"frequency_cm-1": 131, "symmetry": "E", "area_percent_of_strongest": "<1", "kinetic_energy_and_motion": "Te 97%"}, {"frequency_cm-1": 134, "symmetry": "T2", "area_percent_of_strongest": 11, "kinetic_energy_and_motion": "Cd 87%; stretches Cd–Te"}, {"frequency_cm-1": 142, "symmetry": "T2", "area_percent_of_strongest": 75, "kinetic_energy_and_motion": "Te 52%, Cd 48%; stretches Cd–Te"}, {"frequency_cm-1": 145, "symmetry": "E", "area_percent_of_strongest": 3, "kinetic_energy_and_motion": "Te 57%, Cd 43%; stretches Cd–Te"}, {"frequency_cm-1": 147, "symmetry": "A1", "area_percent_of_strongest": 1, "kinetic_energy_and_motion": "Te 66%, Cd 34%; stretches Cd–Te"}, {"frequency_cm-1": 149, "symmetry": "T2", "area_percent_of_strongest": 25, "kinetic_energy_and_motion": "Te 56%, Cd 44%; stretches Cd–Te"}, {"frequency_cm-1": 153, "symmetry": "T2", "area_percent_of_strongest": 6, "kinetic_energy_and_motion": "Te 60%, Cd 40%; stretches Cd–Te"}, {"frequency_cm-1": 158, "symmetry": "T2", "area_percent_of_strongest": 29, "kinetic_energy_and_motion": "Zn 68%, Te 31%; stretches Zn–Te"}], "optical_modes_by_where_symmetry_allows_them": {"Raman": "3A1 + 3E", "Raman and infrared": "8T2", "neither Raman nor infrared": "4T1"}, "mean_electronic_permittivity": 7.56}, "structure": {"cell": {"a": 12.924}, "sites": [["Cd", "4a", 0, 0, 0], ["Cd", "24g", 0.0015, 0.25, 0.25], ["Zn", "4b", 0.5, 0.5, 0.5], ["Te", "16e", 0.3804, 0.3804, 0.3804], ["Te", "16e", 0.8749, 0.8749, 0.8749]], "relaxed_in": "r²SCAN+rVV10", "starting_structure": "an ordered model of a disordered alloy, made by putting other elements into a structure from the Materials Project or the Crystallography Open Database and relaxing it with the learned potential PET-OMat"}, "ground_state": {"method": "r²SCAN+rVV10", "program": "dft", "energy_above_hull_meV_per_atom": 7, "magnetic_order": "none"}, "notes_on_the_results": {"notes": ["Its lines under 50 cm⁻¹ aren't counted among the strongest, in the shares or in the efficiencies. They lie close to the laser's own line, and their areas go nearly as the inverse square of an unsure frequency. As calculated, and in percent of the strongest line above 50 cm⁻¹, those areas are 4 at 27, 30 at 28 and 295 at 39 cm⁻¹.", "The line at 142 cm⁻¹ is 75% as strong as the strongest, so the calculation's error could make them change places.", "In the vibration at 107 cm⁻¹, with the largest move of an atom taken as 0.1 Å, the first-order changes of length include +0.06 Å for Zn–Te (2.68 Å long) and −0.06 to +0.03 Å for Cd–Te (2.80 to 2.83 Å long, and changing most at 2.80).", "With a least direct gap of only 1.19 eV in r²SCAN+rVV10, the Raman strengths are rough, and in our test a gap of 1.2 eV gave ZnO the wrong strongest line. They grow fast as a gap narrows, so any error in the gap shows in them, and a laser of 2.33 eV that is near the real gap, or above it, gives other strengths, by resonance.", "Polar modes are given at their transverse frequencies, with only the Raman area that is scattered within about 15 cm⁻¹ of those. Their longitudinal and oblique waves scatter at other frequencies, up to 174 cm⁻¹, and are left out of the lines, the total and the shares.", "A separate calculation of its harmonic spectrum, by frozen waves, found no imaginary mode at its own wavevectors.", "The remaining notes are on the crystal's structure and ground state.", "The ground state's band edges weren't searched for again with spin–orbit coupling, so its gap with that may be too wide."]}, "run_times": {"this_property": ["r²SCAN+rVV10 finite-difference Γ-point phonons with their ground state (16 atoms, 4×4×4 k-mesh): 83 s on 16 vCPUs (AMD EPYC).", "r²SCAN DFPT permittivity and Born charges with their ground state (16 atoms, 4×4×4 k-mesh, further k-points of its own for the field's response): 60 s on 16 vCPUs (AMD EPYC).", "r²SCAN DFPT Raman tensors and χ⁽²⁾ with their ground state (16 atoms, 3×3×3 k-mesh, 6×6×6 k-mesh for the density and further k-points of its own for the field's response): 14 min on 16 vCPUs (AMD EPYC).", "Together these used 4.4 vCPU-hours."]}}